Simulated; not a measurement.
{"formula": "Ca4YPd5", "space_group": "P4/mmm", "property": "orbital make-up of the electronic states", "method": {"name": "r²SCAN, with Löwdin's projections of the states", "program": "our DFT code", "known_error": "In our tests on 61 crystals, our DFT code and VASP agreed within 0.05 eV on a centre and 1 point on a share nine times in ten, but another choice of orbitals often changes a share by 10 to 60% of itself, and typically moves a centre by 0.1 eV, or by 0.3 for an early metal's d and 0.7 for a metal's p."}, "notes": ["Our DFT code projects the states on free atoms' orbitals, made orthogonal by Löwdin's method, and our own script averages over energy, so counts and shares are approximate.", "A shell's centre is the mean energy of the middle 80% of its filled states, over all its element's atoms, and its marks are the means around their 10% and 90% points. Its count includes its share of the bonds, so a formally empty shell has one too.", "Energies are from the Fermi level, and states are counted down to −12 eV, or −17 for Y 4d. A shell may have gaps between its marks, so its centre is a mean and needn't be a level. Weight in a distant band can pull a mark far out, and the centre too.", "Densities of states are of both spins, and are converged to about 5%, except beside narrow peaks and in dips. Those at the Fermi level are averaged over about 0.1 eV, so beside a steep edge they take in its tail.", "The rest of the states lies in shells that aren't named, such as most elements' outer s, or in no orbital, as between the atoms. Most metals' empty p shells aren't projected on, so their neighbours' counts and shares take in part of that weight.", "The empty d shell of Ca is projected on for the shares, and not for the counts.", "The d shells of Ca and Y are wide enough to take in part of the neighbours' states, so their weight in the filled states and at the Fermi level can be too high."], "values": {"filled_shells": {"Y 4d": {"electrons_per_atom": 2.1, "centre_eV": -2.55, "lower_mark_eV": -4.1, "upper_mark_eV": -0.4}, "Pd 4d": {"electrons_per_atom": 9.6, "centre_eV": -2.86, "lower_mark_eV": -3.7, "upper_mark_eV": -2.1}}, "states_at_the_fermi_level_per_eV_per_atom": 0.35, "mean_states_per_eV_per_atom_in_ranges_from_the_fermi_level": {"−1.5 to 0 eV": 0.38, "−0.3 to 0 eV": 0.37, "0 to 0.3 eV": 0.39, "0 to 1.5 eV": 0.53}, "shares_at_the_fermi_level_percent": {"Ca 3d": 29, "Pd 4d": 18, "Y 4d": 17, "the rest": 36}, "states_at_the_fermi_level_per_eV_per_atom_of_its_element": {"Ca 3d": 0.26, "Y 4d": 0.6, "Pd 4d": 0.13}}, "structure": {"cell": {"a": 3.503, "c": 17.586}, "sites": [["Ca", "2g", 0, 0, 0.2016], ["Ca", "2g", 0, 0, 0.4005], ["Y", "1a", 0, 0, 0], ["Pd", "1d", 0.5, 0.5, 0.5], ["Pd", "2h", 0.5, 0.5, 0.0923], ["Pd", "2h", 0.5, 0.5, 0.3005]], "relaxed_in": "r²SCAN", "starting_structure": "a calculated one from the Alexandria database"}, "ground_state": {"method": "r²SCAN", "program": "our DFT code", "energy_above_hull_meV_per_atom": 3, "magnetic_order": "none"}, "notes_on_the_results": {"notes": ["Within 1.5 eV of the Fermi level the density of states, per eV and atom and averaged over about 0.1 eV, is highest (0.71) at +1.15 eV. Within 1.5 eV of the Fermi level it is lowest (0.33) at −0.30 eV."]}, "run_times": {"this_property": ["Our DFT code, r²SCAN single point with density of states, 2 runs (10 atoms, 300 k-points, 1,444-point k-mesh for the density of states): 21 to 22 s each on 16 vCPUs (AMD EPYC).", "Of these, the runs added for the analysis of the shells (methods run: r²SCAN) used 5.9 vCPU-minutes.", "Of these, the runs added for the analysis of the Fermi level (methods run: r²SCAN) used 5.6 vCPU-minutes.", "A calculation may also rest on runs that weren't added for it."]}}